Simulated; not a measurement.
{"film": "amorphous InGaZnO₄ (cooled at 270 K/ps)", "defect": "an oxygen vacancy", "method": "Plane-wave PAW DFT in VASP 6.6.1, with the potentials In_d, Ga_d_GW, Zn, O and H, at 450 eV, in a periodic amorphous cell of about 72 metal atoms, made self-consistent at the one k-point (¼, ¼, ¼). Each run begins with a rough one in PBEsol, which in a charged cell gives a BRMIX warning, as it starts from neutral atoms. Every run is a single point at a structure that r²SCAN relaxed in our DFT code, in a cell that a learned potential had quenched. A defect's structure is a minimum from a search about one site. It needn't be the lowest there, nor its charge the stable one. The cell has one defect for about 100 O, and a uniform background cancels any charge. Its O are matched to the perfect film's by the least movement, which also names any vacant site, and a distance from the defect is from the nearest of that site and its H. The O K edge is the absorption of X-rays by one O's 1s electron, in the dipole approximation, as the mean of three polarisations. The cell is made self-consistent, without spin, with a whole 1s electron or half of one taken from that O and from the cell, in the meta-GGA r²SCAN or LAK. With that density held, the empty levels are found at four special k-points. A line's energy is its level, plus the cost in total energy of the whole hole in the same functional, plus one constant for each method, which puts crystalline ZnO's highest peak at 537.6 eV, the median of seven published spectra, which span 1.1 eV. Lines are Gaussians, 1 eV wide at half height, and there are no vibrations or excitations of a second electron. Everything is for 528 to 548 eV. The edge is where the cross-section first reaches 0.25 Mb, the mean energy is weighted by it, and a peak is a maximum that stands out by 3% of the highest. An initial-state shift is the depth of r²SCAN's 1s level with no hole, less the mean in the perfect cell. For that, the levels of the half of the atoms that lie furthest from the defect are aligned with the perfect cell's. The O is the hydroxyl's, or at a vacancy the one within 4 Å whose level the vacancy changes most, up or down. It's compared with the O at the same site of the perfect film. A film's spectrum would be the mean over all its O. The initial-state shifts aren't corrected for the charged defect's periodic images or background. In, Ga and Zn count as bonded to O within 2.65, 2.35 and 2.5 Å, and to H within 2.45, 2.2 and 2.25, and H to O within 1.3.", "film's_making": "The film is modelled by 8 cubic, periodic and stoichiometric cells of 168 atoms, with no surface and no hydrogen of their own. A learned potential cooled each from a melt, at 270 K/ps from 1,900 to 700 K, at no pressure. r²SCAN relaxed the cells to zero pressure, though a cube keeps a shear stress of about 1 GPa, and aged them: it put a vacancy (neutral, and +2) or a proton at each O, or a hydride beside each metal atom, relaxed, undid that and relaxed again, and kept any form that was over 0.04 eV lower with no O–O or metal–metal bond. A wider search can still find lower ones. A sputtered or ALD film isn't made so, and its structure may differ.", "known_errors": "At three sites in r²SCAN with a whole hole, a 3×3×3 mesh in place of the four k-points changed the cross-section by 1% on average, and moved the edge and peaks by at most 0.1 eV, though a faint peak can come or go. No larger cell was tried, and no second code has repeated a spectrum.", "lab_check": "Six measured peaks of crystalline β-Ga₂O₃, In₂O₃ and Mg(OH)₂ were compared with our nearest ones. On the scale that we had fixed beforehand, from the highest peaks of ZnO and MgO, r²SCAN's with a whole hole were 1.0 eV off on average, or 30% of the peaks' spacing, which misses our bar of 15%. That matched different peaks of MgO, so after seeing the spectra we set the scale here on ZnO alone. On it the miss is 0.5 eV (15%) with a whole hole in either functional, which is no fresh test. Half a hole does as well on the oxides, but gives no separate first peak in the hydroxide. The heights weren't checked, and we found no measured spectrum of a film like these or of a defect.", "series": "O K edges: oxygen vacancies in amorphous InGaZnO₄ (cooled at 270 K/ps)", "cell": {"name": "cell 2, site 153, from a later search", "atoms_with_no_defect": "In24 Ga24 Zn24 O96", "side_Å": 13.05, "film's_density_g/cm³": 5.75}, "charge": "+2", "metals_about_the_vacant_site_in_the_perfect_film": "InGaZn", "atoms_within_4_Å_of_the_defect_or_described_below,_by_their_numbers_in_this_cell,_xyz_in_Å": "the vacant site: 0.00 0.00 0.00; Zn 55: 0.65 -1.59 -0.74; O 137: -1.26 -1.28 -0.72; In 0: -1.71 0.68 -1.20; O 108: 0.11 1.04 -2.28; Zn 65: -1.20 -1.77 1.36; O 111: 2.57 -1.25 -0.40; O 152: -0.78 -0.47 2.74; O 161: 0.43 -2.73 0.88; O 72: 2.31 -0.23 2.02; O 122: 0.19 1.95 2.44; Ga 37: 0.90 0.37 2.99; O 139: -3.17 0.74 0.48; O 123: -1.65 2.84 -0.51; Zn 52: 3.32 0.39 0.35; O 86: 1.25 -2.07 -2.54; Zn 48: 2.36 -2.22 1.40; Zn 67: 1.06 -0.22 -3.42; Ga 31: 0.44 2.88 -2.43; Zn 53: -2.73 -2.71 -0.75; O 91: 3.35 1.89 -0.89; O 138: -3.16 -2.12 1.20", "about_this_form": ["The film doesn't go back once this defect is undone, so its changes include a lasting rearrangement."], "O": "atom 137", "is": "the most changed O within 4 Å", "neighbours_(and_how_many_O_each_metal_has)": "Zn at 1.94 Å (4 O), Zn at 2.05 Å (4 O), In at 2.07 Å (5 O), Zn at 2.13 Å (4 O)", "from_the_defect_Å": 1.94, "in_the_perfect_film": "Zn at 1.99 Å (5 O), In at 2.15 Å (6 O), In at 2.18 Å (5 O), Zn at 2.50 Å (5 O)", "moved_from_there_Å": 1.33, "initial-state_shift_in_r²SCAN_eV": 0.35, "of_which_the_change_from_the_perfect_film_eV": 0.95, "absorption_in_the_perfect_film": {"cross-section_in_Mb_at_every_0.5_eV_from_528_eV": {"r²SCAN, whole hole": "0.00 0.00 0.00 0.01 0.03 0.08 0.17 0.32 0.55 0.88 1.00 0.83 0.72 0.71 0.72 0.71 0.71 0.69 0.76 0.81 0.75 0.66 0.57 0.47 0.40 0.40 0.42 0.48 0.50 0.41 0.32 0.29 0.30 0.35 0.35 0.33 0.32 0.32 0.32 0.31 0.31", "r²SCAN, half a hole": "0.00 0.00 0.01 0.02 0.07 0.14 0.24 0.35 0.56 0.85 0.95 0.87 0.81 0.84 0.84 0.81 0.79 0.84 0.93 0.98 0.97 0.89 0.75 0.59 0.52 0.53 0.59 0.64 0.58 0.46 0.37 0.35 0.40 0.41 0.40 0.38 0.38 0.36 0.34 0.34 0.35", "LAK, whole hole": "0.00 0.00 0.00 0.01 0.04 0.09 0.19 0.35 0.60 0.90 0.94 0.78 0.72 0.73 0.70 0.68 0.68 0.68 0.72 0.74 0.70 0.63 0.55 0.45 0.39 0.39 0.43 0.49 0.48 0.39 0.31 0.29 0.32 0.36 0.35 0.32 0.32 0.32 0.31 0.30 0.30"}, "peaks_in_eV_(and_Mb)": {"r²SCAN, whole hole": "532.9 (1.01), 537.4 (0.81), 541.8 (0.50), 544.7 (0.36)", "r²SCAN, half a hole": "532.9 (0.95), 534.6 (0.85), 537.7 (0.99), 541.5 (0.64), 544.4 (0.42)", "LAK, whole hole": "532.8 (0.97), 537.4 (0.74), 541.7 (0.50), 544.6 (0.36)"}, "edge_eV": {"r²SCAN, whole hole": 531.28, "r²SCAN, half a hole": 531.07, "LAK, whole hole": 531.2}, "mean_energy_eV": {"r²SCAN, whole hole": 538.07, "r²SCAN, half a hole": 538.2, "LAK, whole hole": 538.03}}, "absorption_with_the_defect": {"cross-section_in_Mb_at_every_0.5_eV_from_528_eV": {"r²SCAN, whole hole": "0.00 0.00 0.00 0.00 0.00 0.01 0.07 0.21 0.42 0.65 0.89 1.12 1.10 0.92 0.77 0.70 0.67 0.57 0.51 0.52 0.55 0.55 0.56 0.57 0.55 0.54 0.52 0.52 0.53 0.56 0.57 0.49 0.42 0.40 0.44 0.46 0.43 0.40 0.37 0.36 0.37", "r²SCAN, half a hole": "0.00 0.00 0.00 0.00 0.01 0.03 0.10 0.23 0.41 0.60 0.86 1.08 1.15 1.13 0.98 0.87 0.79 0.67 0.62 0.65 0.67 0.66 0.67 0.68 0.68 0.62 0.59 0.60 0.66 0.73 0.68 0.57 0.51 0.53 0.56 0.54 0.51 0.46 0.43 0.42 0.41", "LAK, whole hole": "0.00 0.00 0.00 0.00 0.00 0.03 0.11 0.28 0.50 0.72 0.98 1.09 0.95 0.80 0.72 0.68 0.63 0.52 0.50 0.52 0.54 0.53 0.54 0.54 0.52 0.50 0.49 0.50 0.50 0.54 0.55 0.48 0.42 0.40 0.44 0.44 0.42 0.39 0.36 0.35 0.36"}, "peaks_in_eV_(and_Mb)": {"r²SCAN, whole hole": "533.7 (1.15), 539.3 (0.57), 542.8 (0.58), 545.4 (0.46)", "r²SCAN, half a hole": "534.2 (1.16), 539.8 (0.68), 542.6 (0.73), 545.0 (0.56)", "LAK, whole hole": "533.4 (1.10), 539.3 (0.55), 542.8 (0.55), 545.2 (0.45)"}, "edge_eV": {"r²SCAN, whole hole": 531.61, "r²SCAN, half a hole": 531.55, "LAK, whole hole": 531.44}, "mean_energy_eV": {"r²SCAN, whole hole": 538.67, "r²SCAN, half a hole": 538.87, "LAK, whole hole": 538.59}}, "change_from_the_perfect_film_eV": {"edge": {"r²SCAN, whole hole": 0.33, "r²SCAN, half a hole": 0.48, "LAK, whole hole": 0.24}, "mean energy": {"r²SCAN, whole hole": 0.6, "r²SCAN, half a hole": 0.67, "LAK, whole hole": 0.56}}, "run_times": ["r²SCAN ground state, with core levels and field gradients, in VASP, 2 runs (167 to 168 atoms): 635 to 799 s each on 16 vCPUs (AMD EPYC, Intel Xeon).", "r²SCAN single point with a core hole, and its absorption at that density, in VASP, 2 runs (167 to 168 atoms): 2,418 to 2,969 s each on 16 vCPUs (AMD EPYC).", "r²SCAN single point with half a core hole, and its absorption at that density, in VASP, 2 runs (167 to 168 atoms): 2,260 to 2,356 s each on 16 vCPUs (AMD EPYC, Intel Xeon).", "LAK single point with a core hole, and its absorption at that density, in VASP, 2 runs (167 to 168 atoms): 2,425 to 3,835 s each on 16 vCPUs (AMD EPYC).", "LAK ground state, with core levels and field gradients, in VASP, 2 runs (167 to 168 atoms): 852 to 916 s each on 16 vCPUs (AMD EPYC, Intel Xeon)."]}